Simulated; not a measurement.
{"formula": "Ca3AuIn3Ge2", "space_group": "P-62m", "property": "band gap", "method": {"name": "HSE06, without phonons or spin–orbit coupling", "program": "dft", "known_error": "In our tests HSE06 closed several narrow gaps, of up to 0.3 eV, and an optical one of 0.75 eV. A zero can also be false where the real crystal has a lower symmetry."}, "structure": {"cell": {"a": 7.385, "c": 4.482}, "sites": [["Ca", "3f", 0.4175, 0, 0], ["Au", "1a", 0, 0, 0], ["In", "3g", 0.751, 0, 0.5], ["Ge", "2d", "1/3", "2/3", 0.5]], "relaxed_in": "r²SCAN", "starting_structure": "a calculated one from the Alexandria database"}, "values": {"band_gap_eV": 0.0, "band_gap_with_spin_orbit_eV": null}, "ground_state": {"method": "r²SCAN", "program": "dft", "energy_above_hull_meV_per_atom": 0, "band_gap_eV": 0.0, "band_gap_with_spin_orbit_eV": 0.0, "magnetic_order": "none"}, "notes_on_the_results": {"notes": ["HSE06 with spin–orbit coupling wasn't run, since so plain a metal would have no gap with it either."]}, "run_times": {"this_property": ["HSE06 single point with band energies (9 atoms, 96 k-points, bands at 4 k-points): 1.9 min on 16 vCPUs (Intel Xeon)."]}}